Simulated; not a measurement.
{"formula": "Na2Ba3(CN2)4", "space_group": "P2_1/c", "property": "refractive index and optical absorption", "method": {"name": "r²SCAN by independent particles, moved to HSE06's gap, without excitons, local fields, phonons or spin–orbit coupling", "program": "dft", "known_error": "In our tests on 54 crystals with direct gaps over 1.2 eV, it missed the refractive index measured below the gap by 3% on average, while Abbe numbers were about a quarter too high, and absorption near the edge was often only half the measured."}, "notes": ["Local fields, which are strong in a molecule or a molecular ion, would lower the index most along its bonds, and can halve the birefringence.", "Coordinates of k are in the reciprocal axes of the conventional cell.", "The remaining notes are on the crystal's structure and ground state.", "The gap in r²SCAN is typically 20 to 30% too narrow, by our tests."], "structure": {"cell": {"a": 6.296, "b": 10.047, "c": 17.782, "beta": 110.41}, "sites": [["Na", "4e", 0.1088, 0.0228, 0.67], ["Na", "4e", 0.3889, 0.5209, 0.831], ["Ba", "4e", 0.106, 0.6277, 0.3567], ["Ba", "4e", 0.2345, 0.1894, 0.4934], ["Ba", "4e", 0.4127, 0.6801, 0.6541], ["C", "2a", 0, 0, 0], ["C", "2b", 0.5, 0, 0], ["C", "4e", 0.0445, 0.222, 0.7996], ["C", "4e", 0.2563, 0.604, 0.0023], ["C", "4e", 0.4399, 0.1745, 0.1912], ["N", "4e", 0.0625, 0.6165, 0.5105], ["N", "4e", 0.0641, 0.6205, 0.7281], ["N", "4e", 0.1498, 0.1739, 0.3241], ["N", "4e", 0.2436, 0.5808, 0.0688], ["N", "4e", 0.2683, 0.6199, 0.9353], ["N", "4e", 0.3319, 0.2238, 0.6625], ["N", "4e", 0.3947, 0.0772, 0.9463], ["N", "4e", 0.4482, 0.5766, 0.276]], "relaxed_in": "r²SCAN", "starting_structure": "a calculated one from the Materials Project"}, "values": {"refractive_index_at_long_wavelengths": 1.89, "electronic_permittivity": 3.56, "refractive_index_at_589_nm": 1.93, "refractive_index_at_589_nm_by_polarisation": {"at 3° from a": 1.82, "nearly perpendicular to the ab plane": 1.94, "along b": 2.03}, "birefringence_at_long_wavelengths": 0.194, "birefringence_at_589_nm": 0.21, "abbe_number": 31, "onset_of_direct_absorption_at_1_per_μm_eV": 5.01, "onset_above_band_gap_eV": 0.44, "onset_of_direct_absorption_at_10_per_μm_eV": 5.13, "direct_absorption_at_589_nm_per_μm": 0, "efficiency_of_an_ideal_solar_cell_0.5_μm_thick_by_direct_absorption_percent": 0.0}, "ground_state": {"method": "r²SCAN", "program": "dft", "energy_above_hull_meV_per_atom": 0, "magnetic_order": "none"}, "notes_on_the_results": {"notes": ["Every transition is moved up by 0.80 eV, which makes the least direct gap 4.58 eV, as in HSE06. That is also its band gap, to within 0.02 eV.", "The transition across r²SCAN's least direct gap, at a point near k = (0, 0.37, 0), is forbidden or nearly so: its Kane energy 2|p|²/m is under 0.01 eV. The first transition at that point whose mean Kane energy is 1 eV or more lies 1.57 eV higher.", "Direct absorption that is under 1 per μm, but can still matter in a thick piece, begins at the least direct gap of 4.58 eV.", "The polarisations' onsets lie close together: their spread, from where one reaches 1 per μm to where all do, is 0.04 eV.", "Up to 12 eV, the mean ε₂, smoothed by 0.1 eV, has a peak of 6.0 at 7.3 eV.", "The onsets share the error of HSE06's gap. In our tests on crystals other than halides to which it gave 4 to 6 eV, HSE06 missed 14 measured band gaps by 0.4 eV on average, nearly always too narrow, and 28 edges of absorption by as much, either way."]}, "run_times": {"this_property": ["HSE06 single point with band energies (68 atoms, 6 k-points, bands at 7 k-points): 72 s on 32 vCPUs (AMD EPYC).", "r²SCAN single point with independent-particle optics (68 atoms, 24 k-points, 12-point k-mesh for the optics, 485 bands, k·p interpolation between the k-points): 88 s on 16 vCPUs (AMD EPYC).", "r²SCAN single point with independent-particle optics (68 atoms, 24 k-points, 1 k-point for the optics, 181 empty bands): 56 s on 16 vCPUs (AMD EPYC).", "Together these used 77 vCPU-minutes."]}}